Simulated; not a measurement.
{"formula": "MoTe2", "space_group": "P6_3/mmc", "property": "point defect", "of": {"defect": "N on Te's site"}, "method": {"name": "HSE06 supercell at one k-point, with the atoms relaxed from where r²SCAN+rVV10 left them after a search in PBEsol, and corrected for its size, with r²SCAN+rVV10's changes of energy in a larger supercell of 114 atoms", "program": "VASP 6.6.1, with our DFT code for the band gap and the permittivities, and pydefect 0.10.1 for the correction", "known_error": "Only two deep acceptors' levels were checked, which were 0.06 and 0.13 eV deeper than measured; those tests had no larger supercell and no relaxation in the hybrid."}, "notes": ["Charges from +1 to −1 were calculated, in a supercell of 54 atoms whose images lie 10.6 Å apart. There, at one mean-value k-point, away from Γ, VASP relaxed nine defect structures with PBEsol, and then, with r²SCAN+rVV10, the best at each charge that the defect held. A relaxation stops, often at its first step in the second functional, once it is predicted to gain under 4 meV more in the first or 8 meV in the second, and that gain is counted. One that runs out of steps may have up to 50 meV left. The size correction (after Kumagai and Oba) uses a static permittivity of 9 to 20 by axis.", "Only the nearest neighbours are listed, so longer bonds may be left out.", "The remaining notes are on the crystal's structure and ground state.", "Without spin–orbit coupling, a narrow gap in r²SCAN+rVV10 of a compound of Sb, Te, Hg or Tl can be too wide as well as too narrow."], "caution": "Some of these results are doubtful; see the notes after them.", "values": {"host_band_gap_eV": 1.21, "stable_charges": [0, -1], "transition_levels": [{"charges": "0/-1", "above_valence_band_eV": 0.55, "below_conduction_band_eV": 0.65}], "capture_of_a_carrier": {"charge_before": 0, "captures": "electron", "zero_phonon_line_eV": 0.65, "relaxation_energy_eV": 0.04, "mean_phonon_energy_meV": null, "huang_rhys_factor": null, "classical_barrier_to_nonradiative_capture_eV": null, "emission_peak_if_radiative_eV": 0.61, "emission_width_at_300_K_eV": 0.11}}, "structure": {"cell": {"a": 3.542, "c": 14.18}, "sites": [["Mo", "2c", "1/3", "2/3", 0.25], ["Te", "4f", "1/3", "2/3", 0.6234]], "relaxed_in": "r²SCAN+rVV10", "starting_structure": "a measured one from the Crystallography Open Database"}, "ground_state": {"method": "r²SCAN+rVV10", "program": "our DFT code", "energy_above_hull_meV_per_atom": 0, "magnetic_order": "none"}, "notes_on_the_results": {"notes": ["VASP then relaxed the perfect cell and two of the defect's structures in HSE06, on the same lattice but without dispersion forces. The perfect cell's atoms moved by up to 0.03 Å, which gained 0.18 eV, and the defect's structures were given the same moves beforehand. The valence-band top is the perfect cell's highest level, moved by r²SCAN's step from its k-point to the true top. The gap of 1.21 eV is HSE06's by our DFT code on r²SCAN's structure, plus the 0.02 eV by which relaxing widened it at the cell's k-point. These values leave out spin–orbit coupling, which narrows the ground state's gap by 0.02 eV.", "With r²SCAN+rVV10, VASP also relaxed the states that are stable or nearly so in a larger supercell, of 114 atoms whose images lie 15.4 Å apart, and corrected them likewise. That changed their energies by +0.02 eV at 0 and −0.10 eV at −1. HSE06 wasn't run in that cell, and its energies at those charges are given the same changes. A still larger cell might move a level by up to as much again, either way.", "As the Fermi level rises through the gap, the defect's charge goes from 0 to −1. (0/−1) lies 0.55 eV above the valence-band top and 0.65 eV below the conduction-band bottom. No positive state was found to be stable in the gap.", "Counting from the valence-band top, the study from r²SCAN+rVV10's energies, in HSE06's gap of 1.19 eV on r²SCAN's structure, has (0/−1) at 0.35 eV.", "At a charge of −1, it has 3 Mo at 1.97 to 2.00 Å, where Te had 3 Mo at 2.70 Å, and lies 0.9 Å off the site. At a charge of 0, with one unpaired electron and 50% of the atoms' spin on two Mo, it has 3 Mo at 1.98 Å, where Te had 3 Mo at 2.70 Å, and lies 0.9 Å off the site.", "The defect's own relaxation in HSE06 gained 0.01 eV at 0 and 0.01 eV at −1.", "At a charge of 0 the defect can capture an electron from the conduction-band bottom, which frees 0.65 eV. The atoms then move, by 1.0 amu^½ Å in mass-weighted distance, and give 0.04 eV to phonons, so the emission peaks at 0.61 eV. They relax too little within the cell for the phonons' energy to be told from noise, but by a classical estimate the band is 0.11 eV wide at half its height at 300 K. As it came, that energy is 35 meV, for a Huang–Rhys factor of 1.2, which is only for information. The two states' parabolas cross 2.2 eV up, which is the classical barrier to capture without light. Any error in HSE06's gap passes into these energies. With so little relaxation the barrier can't be told from noise either. In our one test, HSE06 put the emission of C in GaN 0.6 eV too low."]}, "run_times": {"this_property": ["Our DFT code, r²SCAN single point, 2 runs (6 atoms): 9 s (363 k-points) and 11 s (98 k-points) on 4 vCPUs.", "Our DFT code, r²SCAN single point with band energies, 3 runs (6 atoms): from 5 s (243 k-points, bands at 14 k-points) to 10 s (243 k-points, bands at 91 k-points) on 4 vCPUs, summing to 21 s.", "Our DFT code, HSE06 single point with band energies (6 atoms, 128 k-points, bands at 3 k-points): 39 s on 16 vCPUs (AMD EPYC).", "Our DFT code, HSE06 single point (6 atoms, 128 k-points): 21 s on 16 vCPUs (AMD EPYC).", "Our DFT code, r²SCAN DFPT Γ-point phonons, permittivity and Born charges with their ground state (6 atoms, 243 k-points, 243-point k-mesh for the density and further k-points of its own for the field's response): 24 s on 16 vCPUs (AMD EPYC).", "pydefect, finite-size charge corrections, 16 runs: 2 to 3 s each on 4 vCPUs, summing to 35 s.", "Its runs, timed or not, include those on the perfect crystal, and the semilocal search for the defect's structures."]}}